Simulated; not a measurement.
{"formula": "Tl5Se2Br", "space_group": "I4/mcm", "property": "electronic permittivity and Born charges", "method": {"name": "HSE06 perturbation theory, with the ions held, on the structure from r²SCAN+rVV10", "program": "dft", "known_error": "In our tests of HSE06 on 19 crystals without moments, the electronic permittivity was typically 2% from the measured one, and at worst 35% too low."}, "notes": ["The structure's stability wasn't tested in HSE06.", "The remaining notes are on the crystal's structure and ground state.", "The ground state's two gaps alone don't show whether spin–orbit coupling has inverted the bands.", "With spin–orbit coupling a gap in r²SCAN+rVV10 is usually too narrow, unless the bands are inverted, so it needn't be nearer the real one than the gap without."], "caution": "Some of these results are doubtful; see the notes after them.", "values": {"electronic_permittivity": null, "refractive_index": null, "principal_refractive_indices": null, "birefringence": null, "reflectance_below_the_gap": null, "electronic_polarisability_Å3_per_formula_unit": null, "electronic_permittivity_tensor": null, "born_charges_e": null}, "structure": {"cell": {"a": 8.618, "c": 12.935}, "sites": [["Tl", "4c", 0, 0, 0], ["Tl", "16l", 0.1472, 0.6472, 0.1461], ["Se", "8h", 0.3421, 0.8421, 0], ["Br", "4a", 0, 0, 0.25]], "relaxed_in": "r²SCAN+rVV10", "starting_structure": "a calculated one from the Materials Project"}, "ground_state": {"method": "r²SCAN+rVV10", "program": "dft", "energy_above_hull_meV_per_atom": 0, "magnetic_order": "none"}, "notes_on_the_results": {"notes": ["The numbers that follow are only as calculated, and are too unsure to count as results. The response to a field didn't converge with the k-points of our usual mesh, and no finer one was run.", "Electronic permittivity ε∞, with the ions held: 10.10 in the plane of a and b and 9.80 along c, with a mean of 10.00. Well below the gap and above the vibrations, the mean gives a refractive index of 3.162, and the birefringence is 0.048, with the lower index for a field along c.", "Born charges in e, as means over directions: Tl1 +2.12 (principal values +1.51, +2.43 and +2.43), Tl2 +2.09, Se −4.00 (principal values −4.84, −3.88 and −3.29), Br −2.46 (principal values −2.75, −2.32 and −2.32).", "Where the gap without exact exchange is narrow or closed, as it is here, HSE06's electronic permittivity can be far off.", "Spin–orbit coupling may invert the bands, and these values, which leave it out, could then be far off.", "The remaining notes are on the crystal's structure and ground state.", "In r²SCAN+rVV10, a gap as narrow as this crystal's is often half the real one, or less."]}, "run_times": {"this_property": ["HSE06 single point (16 atoms, 16 k-points): 21 s on 16 vCPUs (AMD EPYC).", "HSE06 DFPT permittivity and Born charges with their ground state (16 atoms, 16 k-points): 9.4 min on 32 vCPUs (AMD EPYC).", "Together these used 5.1 vCPU-hours."]}}